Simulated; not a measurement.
{"formula": "SrAlF5", "space_group": "P2_1/c", "property": "point defect", "of": {"defect": "interstitial F"}, "method": {"name": "r²SCAN supercell at one k-point, searched from several starting structures in PBEsol, relaxed in VASP, given its energies by single points in our DFT code, corrected for its size, and set against HSE06's band edges", "program": "VASP 6.6.1 for the supercells' structures, with our DFT code for their energies, our DFT code for the band edges and the permittivity, and pydefect 0.10.1 for the correction", "known_error": "This sort of defect wasn't checked systematically, but donors' levels deeper than 0.1 eV were 0.4 eV from measured ones on average, and anion vacancies' 0.6 eV; formation energies were 0.5 eV off for Schottky and Frenkel pairs, nearly all in halides, and a like calculation of neutral oxygen vacancies was 0.8 eV off. All those tests but the oxygen vacancies' had VASP's energies for the supercells, and not our DFT code's. The cells weren't relaxed again in our DFT code, which would usually change the energies only slightly. A capture's relaxation and emission peak are more sensitive to that."}, "notes": ["Charges from +1 to −1 were calculated, in a supercell of 112 atoms whose images lie 11.6 Å apart. There, at one mean-value k-point, away from Γ, VASP relaxed nine defect structures with PBEsol, and then, with r²SCAN, the best at each charge that the defect held. A relaxation stops, often at its first step in the second functional, once it is predicted to gain under 4 meV more in the first or 8 meV in the second, and that gain is counted. One that runs out of steps may have up to 50 meV left. The size correction (after Kumagai and Oba) uses a static permittivity of 6.6 to 7.2 by axis.", "The remaining notes are on the crystal's structure and ground state.", "The gap of a halide in r²SCAN is typically 25 to 35% too narrow, by our tests."], "caution": "Some of these results are doubtful; see the notes after them.", "values": {"host_band_gap_eV": 9.82, "stable_charges": [1, 0, -1], "transition_levels": [{"charges": "+1/0", "above_valence_band_eV": 0.82, "below_conduction_band_eV": 8.99}, {"charges": "0/-1", "above_valence_band_eV": 3.0, "below_conduction_band_eV": 6.82}], "formation_energy_with_fermi_level_at_valence_band_top_eV": {"+1": 0.84, "0": 1.67, "-1": 4.66}, "formation_energy_with_fermi_level_in_mid_gap_eV": -0.24, "growth_for_these_energies": {"favours_the_defect": "most", "chemical_potentials_from_elements_at_0_K_eV": {"F": -1.09}, "in_equilibrium_with": ["F₂ gas at 1000 K and 1 bar"]}, "opposite_growth": {"chemical_potentials_from_elements_at_0_K_eV": {"F": -5.22}, "in_equilibrium_with": ["elemental Al", "solid Sr₅Al₂F₁₆ from the Materials Project"], "adds_to_formation_energy_eV": 4.13}, "unpaired_electrons": {"+1": 0, "0": 1, "-1": 0}, "capture_of_a_carrier": {"charge_before": 0, "captures": "electron", "zero_phonon_line_eV": 6.82, "relaxation_energy_eV": 2.59, "mean_phonon_energy_meV": 45, "huang_rhys_factor": 57.8, "classical_barrier_to_nonradiative_capture_eV": 1.73, "emission_peak_if_radiative_eV": 4.23, "emission_width_at_300_K_eV": 0.96}}, "structure": {"cell": {"a": 8.93, "b": 7.446, "c": 13.425, "beta": 127.51}, "sites": [["Sr", "4e", 0.1752, 0.2183, 0.3595], ["Sr", "4e", 0.2642, 0.7202, 0.5395], ["Al", "4e", 0.2961, 0.206, 0.6641], ["Al", "4e", 0.3052, 0.6962, 0.3133], ["F", "4e", 0.0747, 0.2142, 0.6367], ["F", "4e", 0.1179, 0.7303, 0.1507], ["F", "4e", 0.1517, 0.5616, 0.3314], ["F", "4e", 0.2226, 0.611, 0.8489], ["F", "4e", 0.2295, 0.0511, 0.5428], ["F", "4e", 0.2392, 0.1111, 0.0604], ["F", "4e", 0.3704, 0.0122, 0.7757], ["F", "4e", 0.3978, 0.1628, 0.3023], ["F", "4e", 0.458, 0.6901, 0.7865], ["F", "4e", 0.4906, 0.6811, 0.4766]], "relaxed_in": "r²SCAN", "starting_structure": "a measured one from the Crystallography Open Database"}, "ground_state": {"method": "r²SCAN", "program": "our DFT code", "energy_above_hull_meV_per_atom": 0, "magnetic_order": "none"}, "notes_on_the_results": {"notes": ["Aligned by the mean electrostatic potential, HSE06's valence-band top lies 1.12 eV below r²SCAN's, and its conduction-band bottom 0.26 eV above r²SCAN's, whose gap is 8.44 eV with the supercell's settings. Unless it is said below, a deep level stays put while those edges move, so its depth changes by that edge's shift.", "The formation energies and levels are from single points in our DFT code with r²SCAN, at the same k-point, on the structures that VASP relaxed: the perfect cell's and the defect's at charges of +1, 0 and −1. The elements' energies are our DFT code's too, as the chemical potentials are. The structures, the spins, the orbitals that decide which states count and the relaxation that follows a capture are VASP's. So are r²SCAN's own gap and band edges above, and the energy by which the perfect crystal traps a carrier, which therefore compares only roughly with the energies here.", "At a charge of −1, it has 3 Sr at 2.41 to 2.75 Å and 8 F at 2.50 to 2.89 Å. At a charge of 0, with one unpaired electron and 70% of the atoms' spin on one F, it has 4 F at 2.11 to 2.56 Å. At a charge of +1, it has 2 F at 1.69 to 1.78 Å.", "From its element at 0 K, whatever else that would form, it costs 1.09 eV less.", "At a charge of 0 the defect can capture an electron from the conduction-band bottom, which frees 6.82 eV. The atoms then move, by 6.3 amu^½ Å in mass-weighted distance, and give 2.59 eV to phonons, so the emission peaks at 4.23 eV. Of that relaxation, 0.65 eV is the correction for the cell's size, mostly for the ions' polarisation beyond it. The motion and its forces are only those within the cell. By the forces that set off that motion, the phonons' mean energy is 45 meV, and so the Huang–Rhys factor is 58. That makes the band 0.80 eV wide at half its height in the cold, and 0.96 eV at 300 K. The two states' parabolas cross 1.7 eV up, which is the classical barrier to capture without light. Any error in HSE06's gap passes into these energies. Stiff modes rule the phonons' mean energy, so the Huang–Rhys factor is a lower bound. The electron is taken from its band's edge, though by this method it first traps itself in this crystal, by 0.47 eV, which would lower the zero-phonon line by as much. In our tests in GaN, this method's emission peaks were 0.15 to 0.9 eV too low.", "F₂ is taken as no richer than at 1000 K and 1 bar, and all else is at 0 K. With the Fermi level less than 5.15 eV below the conduction-band bottom its energy is below zero, so it would form until it had pushed the Fermi level back.", "The level (+1/0) lies inside r²SCAN's own valence band, and would leave the gap if it moved with that edge to HSE06's. By this method, the last hole at a charge of +1 is bound hardly more deeply, if at all, than one that traps itself in the perfect crystal, which gains 1.99 eV with its self-interaction avoided. So it may belong or pass to the host, and that charge may not be stable. Each charge's spin was chosen at a k-point that splits degenerate levels, and in PBEsol unless another came close there, so a higher one may be the true one. Only its likeliest places were calculated, so a lower one may have been missed. Only the nearest neighbours are listed, so longer bonds may be left out. HSE06 often makes so wide a gap too narrow, by a few tenths of an eV or, in the widest, by over 2 eV, so levels may lie further from one edge or both than is given, and one just inside the true gap may be missed. The edges' error also passes into the formation energies of charged states, and of those with a shallow or localised carrier."]}, "run_times": {"this_property": ["Our DFT code, r²SCAN single point (56 atoms, 18 k-points): 13 s on 16 vCPUs (Intel Xeon).", "Our DFT code, HSE06 single point with band energies (56 atoms, 8 k-points, bands at 2 k-points): 1.7 min on 32 vCPUs (AMD EPYC).", "Our DFT code, r²SCAN single point with band energies (56 atoms, 36 k-points, bands at 4 k-points): 33 s on 16 vCPUs (Intel Xeon).", "Our DFT code, r²SCAN DFPT Γ-point phonons, permittivity and Born charges with their ground state (56 atoms, 18 k-points, further k-points of its own for the field's response): 5.7 min on 16 vCPUs (Intel Xeon).", "pydefect, finite-size charge corrections, 11 runs: 2 to 4 s each on 4 vCPUs (AMD EPYC), summing to 25 s.", "Our DFT code, r²SCAN single point, 4 runs (1 k-point): from 63 s (113 atoms, charged cell) to 3.2 min (113 atoms, spin-polarised) on 4 vCPUs (Intel Xeon), summing to 8.3 min.", "Its runs, timed or not, include those on the perfect crystal, and any on an element, but not those behind its hull of competing phases."]}}